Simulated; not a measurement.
{"formula": "Pd2PtCu5", "space_group": "I4/mmm", "property": "electric field gradients and quadrupole couplings", "method": {"name": "r²SCAN", "program": "our DFT code", "known_error": "These runs use's own PAW data, which differ from the ground state's."}, "notes": ["The gradients are for atoms at rest. Vzz is the tensor's principal value of largest size. A coupling is the size of eQVzz/h, for the isotope's tabulated quadrupole moment Q (Stone, IAEA, INDC(NDS)-0833, 2021). A site's number counts its element's sites in the structure's order.", "Spin–orbit coupling is left out, which can move the gradients at and beside Pt. In our tests it moved some heavy elements' by next to nothing, and Bi's in Bi₂Se₃ by over half.", "At Pd, Cu1 and Cu2, a coarser mesh of k-points may change the gradient by up to a quarter, or by 0.04 × 10²¹ V/m² where it is small.", "We haven't compared a gradient at Pt with measurement, so the known error doesn't cover it."], "values": {"sites": {"Pd": {"Vzz_1e21_V_per_m2": 2.07, "asymmetry": 0.18, "isotope": "105Pd", "quadrupole_coupling_size_MHz": 33.0, "highest_NQR_line_MHz": 9.83}, "Pt": {"Vzz_1e21_V_per_m2": 4.75, "asymmetry": 0.0, "Vzz_axis": "along c"}, "Cu1": {"Vzz_1e21_V_per_m2": -0.19, "asymmetry": 0.0, "isotope": "63Cu", "quadrupole_coupling_size_MHz": 1.03, "highest_NQR_line_MHz": 0.513}, "Cu2": {"Vzz_1e21_V_per_m2": 1.97, "asymmetry": 0.05, "isotope": "63Cu", "quadrupole_coupling_size_MHz": 10.5, "highest_NQR_line_MHz": 5.24}}}, "structure": {"cell": {"a": 5.913, "c": 5.897}, "sites": [["Pd", "4c", 0, 0.5, 0], ["Pt", "2a", 0, 0, 0], ["Cu", "2b", 0, 0, 0.5], ["Cu", "8f", 0.25, 0.25, 0.25]], "relaxed_in": "r²SCAN", "starting_structure": "a calculated one from the Alexandria database"}, "ground_state": {"method": "r²SCAN", "program": "our DFT code", "energy_above_hull_meV_per_atom": 16, "magnetic_order": "none"}, "notes_on_the_results": {"notes": ["By Löwdin's projections in our DFT code, Pt's d orbitals hold 9.24 electrons, and dxy + dx²−y² − (dxz + dyz)/2 − dz² is 0.00, with z along the axis of Vzz. These counts move charge from anions to cations, so they compare only between sites with like neighbours, and to about 0.03 electron. A positive imbalance makes Vzz more positive, but uneven p orbitals, which aren't counted, often outweigh it.", "The gradient at Pd and Pt is what is left of large parts that cancel. In our repeats of gradients over 0.3 × 10²¹ V/m² that passed our other checks, our DFT code's and VASP's sizes differed by over a quarter at 3 of 36 sites of Pd.", "The remaining notes are on the crystal's structure and ground state.", "Another structure of this formula, one from Alexandria in space group I4/mmm too but with its atoms arranged differently, lies 6 meV per atom below the crystal."]}, "run_times": {"this_property": ["Our DFT code, r²SCAN single point with electric field gradients (8 atoms, 16×16×16 k-mesh): 60 s on 4 vCPUs (Intel Xeon).", "Our DFT code, r²SCAN single point with electric field gradients on a coarser k-mesh as a check (8 atoms, 1,944 k-points): 60 s on 4 vCPUs (Intel Xeon).", "Our DFT code, r²SCAN single point (8 atoms, 864 k-points): 34 s on 4 vCPUs (Intel Xeon).", "Together these used 10 vCPU-minutes."]}}